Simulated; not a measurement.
{"property": "migration barrier of a dopant or an impurity", "host": "GaAs", "host_structure": "zinc-blende", "guest": "H", "defect": "interstitial H", "charge": -1, "unpaired_electrons": 0, "choice_of_charge": "A rough first look in r²SCAN tried the charges +1 and −1. This one was taken as the lowest of those over part of the gap. It needn't be the stable one at a given Fermi level.", "definition": "The highest point of the lowest path that was found on which the guest can travel without end in at least one direction, counted from the defect's lowest form (a form is a relaxed local minimum), at a fixed charge and spin. As for diffusion in equilibrium, the path needn't pass through that form, though a guest that starts there has to get out of it first. The guest may take a host atom's site while that atom stays beside it (within 3.3 Å for the lowest form, unless the path has a lower one, and about 4.7 Å on the way, or 0.3 Å more in the larger cell). It leaves out the energy to form the defect, and any trapping at others.", "method": "Plane-wave PAW DFT in our DFT code, on the host's r²SCAN lattice, with the supercell fixed and all atoms free. Forms were relaxed from many starts and joined by climbing-image elastic bands, in r²SCAN at 420 eV, in 64 sites with 2×2×2 k-points. The search then went on from its low forms and hops in 216 sites with one mean-value k-point. In all it took 95 relaxations and 61 bands in r²SCAN. r²SCAN's barrier is from single points on the deciding structures, at 520 eV with 2×2×2 k-points. HSE06's adds to each of those the change from r²SCAN to HSE06 in the 64-site cell, where both relaxed the forms and the bands. HSE06 had no search of its own. The barrier has no spin polarisation. Single points at 420 eV, with the searches' k-points, then tested the lowest form and the highest saddle against r²SCAN's triplet and, if that lay under 2.5 eV above, against a start with opposite spins. Warnings about magnetism can come from those. A charged cell has a uniform background, and no correction, which would nearly cancel in a barrier. There is no zero-point, thermal, spin–orbit or added dispersion term.", "known_errors": "Against measured barriers of interstitials, r²SCAN missed 13 in covalent semiconductors, mostly silicon, by 0.11 eV on average (at worst 0.75 too low); 5 of H, Li and He in TiO₂, SnO₂ and In₂O₃ by 0.42 eV on average (at worst 1.15 too low); and 10 loosely measured ones, most in nitrides, by 0.43 eV on average (at worst 1.15 too low). HSE06 did about as well. None was of a halogen or in HfO₂, ZrO₂ or Al₂O₃, and a measured barrier can include trapping or be along a harder direction. The search can miss a lower form or path. A second one, with other random starts and twice the effort, moved 3 of 97 barriers by over 0.1 eV. VASP, on the same structures, came within 0.02 eV of 18 r²SCAN barriers of closed-shell defects in hosts with a gap, on average, and 0.11 at worst.", "migration_barrier_eV": {"r2SCAN": 0.97, "HSE06": 0.98}, "r2SCAN_barrier_is_for_travel": "in all three dimensions", "directions": {"about": "These are r²SCAN's as relaxed, and those by extent count from form A. Directions and planes are in the conventional cell, and stand for their equivalents, which together may span more dimensions than one path does. All but the lowest had a lighter search, and so are upper bounds.", "r2SCAN_barriers_by_extent_of_travel_eV": {"in all three dimensions": 0.92}}, "path": {"about": "Structures and energies here are r²SCAN's as relaxed, before the final single points, and energies count from form A. A letter stands for all of a form's copies by symmetry, and a hop may be taken either way. Up to five of the lowest forms are listed, with those on the path. Other atoms than those named may lie well off their sites.", "forms": {"A": {"r2SCAN_energy_eV": 0.0, "is": "H between the sites. Nearest to the guest are 1 Ga at 1.65 Å."}, "B": {"r2SCAN_energy_eV": 0.79, "is": "H between the sites. Nearest to the guest are 1 As at 1.67 Å."}, "C": {"r2SCAN_energy_eV": 0.88, "is": "H between the sites. Nearest to the guest are 3 As at 2.30 to 2.36 Å, 1 As at 2.62 Å and 3 Ga at 2.74 to 2.77 Å."}, "D": {"r2SCAN_energy_eV": 1.02, "is": "H between the sites, with a displaced As atom 2.2 Å from it. Nearest to the guest are 1 Ga at 1.54 Å."}}, "hops": [{"hop": 1, "between": ["A", "A"], "largest_moves": "H by 3.8 Å and Ga by 1.1 Å", "r2SCAN_energies_along_it_eV": [-0.02, 0.15, 0.55, 0.85, 0.92, 0.88, 0.71, 0.43, 0.12, 0.0], "is_the_highest": true}, {"hop": 2, "between": ["A", "A"], "largest_moves": "Ga by 0.7 Å and Ga by 0.7 Å", "r2SCAN_energies_along_it_eV": [0.0, 0.05, 0.06, 0.04, 0.0]}], "a_sequence_of_hops_that_repeats": [1, 2], "at_the_highest_saddle": "Nearest to the guest are 1 Ga at 1.68 Å."}, "r2SCAN_as_relaxed_by_sites_in_the_supercell_eV": {"64": 1.03, "216": 0.92, "64, for the larger cell's form and saddle": 1.03}, "structures": {"about": "The cells are the host's r²SCAN ones. The atoms are those within 4.5 Å of the guest, in Å from it, as r²SCAN relaxed them. The saddle needn't lie beside the lowest form.", "space_group": "F-43m (216)", "conventional_cell_ang": [[5.667, 0.0, 0.0], [0.0, 5.667, 0.0], [0.0, 0.0, 5.667]], "supercell_ang": [[0.0, 0.0, 17.001], [17.001, 0.0, 0.0], [0.0, 17.001, 0.0]], "lowest_form": ["H 0.00 0.00 0.00", "Ga 0.96 -0.95 0.95", "Ga -1.46 -1.37 -1.46", "Ga -1.46 1.46 1.37", "Ga 1.37 1.46 -1.46", "As -0.09 0.10 2.88", "As -0.09 -2.88 -0.10", "As 2.88 0.10 -0.10", "As -2.89 0.05 -0.05", "As -0.05 2.90 -0.05", "As -0.05 0.05 -2.90"], "highest_saddle": ["H 0.00 0.00 0.00", "Ga 0.02 1.68 -0.02", "As 1.66 0.75 1.59", "As -1.59 0.75 -1.66", "As -1.36 -2.09 1.36", "Ga 0.11 -0.72 2.80", "Ga -2.80 -0.72 -0.11", "As 1.42 -2.09 -1.42", "Ga 2.87 -0.72 0.05", "Ga -0.05 -0.72 -2.87", "Ga 0.03 -3.55 -0.03", "As -1.33 3.35 1.33", "As 1.38 3.35 -1.38", "Ga -2.80 2.06 2.80", "As -4.22 0.65 1.37", "As -1.37 0.65 4.22"]}, "warnings_in_any_run_including_those_set_aside": {"cutoff_below_recommended": "The cutoff of 420 eV is below the recommended 500 eV.", "barrier_in_doubt": "The path is highest at an end point, so it has no barrier, to the accuracy of force_tolerance.", "neb_end_point": "The last end point has a residual force of 0.0738 eV/Å, so the barrier from this end point is underestimated.", "lost_moment": "An atom or the cell lost its initial magnetic moment."}, "run_times": ["a first look at one charge, with several r²SCAN relaxations side by side, in our DFT code (65 atoms): 784 s on 16 vCPUs (AMD EPYC).", "a stretch of the search, which is many r²SCAN relaxations and elastic bands, in our DFT code, 6 runs (65 atoms): 2,000 to 7,155 s each on 16 vCPUs (AMD EPYC).", "r²SCAN single point, in our DFT code, 2 runs (65 atoms): 80 to 87 s each on 16 vCPUs (AMD EPYC).", "a stretch of the search, which is many r²SCAN relaxations and elastic bands, in our DFT code, 2 runs (217 atoms): 4,091 to 6,130 s each on 32 vCPUs (AMD EPYC).", "r²SCAN single point, at the higher cutoff and on the finer mesh, in our DFT code, 4 runs (217 atoms): 610 to 670 s each on 16 vCPUs (AMD EPYC).", "relaxations in r²SCAN and then in HSE06, in our DFT code (65 atoms): 307 s on 16 vCPUs (AMD EPYC).", "elastic bands in r²SCAN and then in HSE06, with their ends' relaxations, in our DFT code, 3 runs (65 atoms): 1,782 to 2,437 s each on 16 vCPUs (AMD EPYC).", "HSE06 single point, in our DFT code (65 atoms): 236 s on 16 vCPUs (AMD EPYC).", "r²SCAN single points that test a closed shell against spin-polarised states, in our DFT code (217 atoms): 751 s on 32 vCPUs (AMD EPYC).", "r²SCAN and HSE06 single points that test a closed shell against spin-polarised states, in our DFT code, 2 runs (65 atoms): 1,652 to 2,025 s each on 16 vCPUs (AMD EPYC)."]}